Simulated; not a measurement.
{"formula": "AgAlO2", "space_group": "R-3m", "property": "point defect", "of": {"defect": "interstitial O"}, "method": {"name": "HSE06 supercell at one k-point, with the atoms held where r²SCAN left them after a search in PBEsol, and corrected for its size", "program": "VASP 6.6.1, with our DFT code for the band gap and the permittivities, and pydefect 0.10.1 for the correction", "known_error": "This sort of defect wasn't checked systematically, but donors' levels deeper than 0.1 eV were 0.3 eV from measured ones on average, and anion vacancies' 0.5 eV."}, "notes": ["Charges from 0 to −2 were calculated, in a supercell of 72 atoms whose images lie 9.5 Å apart. There, at one mean-value k-point, away from Γ, VASP relaxed ten defect structures with PBEsol, and then, with r²SCAN, the best at each charge that the defect held. A relaxation stops, often at its first step in the second functional, once it is predicted to gain under 4 meV more in the first or 8 meV in the second, and that gain is counted. One that runs out of steps may have up to 50 meV left. The size correction (after Kumagai and Oba) uses a static permittivity of 8.1 to 11.0 by axis.", "Only its likeliest places were calculated, so a lower one may have been missed. Only the nearest neighbours are listed, so longer bonds may be left out.", "The remaining notes are on the crystal's structure and ground state.", "r²SCAN puts Cu's and Ag's filled d levels too high, so such a compound's gap is typically 0.8 to 1.5 eV too narrow, and can close."], "caution": "Some of these results are doubtful; see the notes after them.", "structure": {"cell": {"a": 2.88, "c": 18.39}, "sites": [["Ag", "3a", 0, 0, 0], ["Al", "3b", 0, 0, 0.5], ["O", "6c", 0, 0, 0.1148]], "relaxed_in": "r²SCAN", "starting_structure": "a calculated one from the Materials Cloud three-dimensional crystals database, as copied in the data set Massive Atomic Diversity"}, "values": {"host_band_gap_eV": 2.8, "stable_charges": [0, -2], "further_charges_may_be_stable": true, "transition_levels": [{"charges": "0/-2", "above_valence_band_eV": 2.42, "below_conduction_band_eV": 0.38}]}, "ground_state": {"method": "r²SCAN", "program": "our DFT code", "energy_above_hull_meV_per_atom": 0, "magnetic_order": "none"}, "notes_on_the_results": {"notes": ["VASP then ran HSE06 on four of the defect's structures and on the perfect cell, with the atoms held. Those are the states that were stable in r²SCAN or might become so, and the hybrid hasn't tested any other charge. The valence-band top is the perfect cell's highest level, moved by r²SCAN's step from its k-point to the true top, and the gap of 2.8 eV is HSE06's by our DFT code.", "As the Fermi level rises through the gap, the defect's charge goes from 0 to −2. (0/−2) lies 2.42 eV above the valence-band top and 0.38 eV below the conduction-band bottom. It takes more than one electron at once (negative U), and there the charge −1 lies 0.34 eV higher. No positive state was found to be stable in the gap.", "Counting from the valence-band top, the study from r²SCAN's energies, in the same gap, has (0/−1) at 2.28 eV; (−1/−2) at 2.33 eV.", "At a charge of −2, it has 1 Al at 1.74 Å and 3 Ag at 2.13 Å, and one Al atom has moved 1.0 Å towards it. At a charge of 0, it has 1 O at 1.45 Å.", "At a charge of 0, HSE06 leaves a force of 1.1 eV/Å, net of any in the perfect cell, on an atom, so that state might gain up to some tenths of an eV by relaxing.", "No run was made at a positive charge, since the search stops where PBEsol shows no level of the defect's own for more holes, so such a state isn't ruled out.", "HSE06 often makes so wide a gap too narrow, by a few tenths of an eV or, in the widest, by over 2 eV, so levels may lie further from one edge or both than is given, and one just inside the true gap may be missed."]}, "run_times": {"this_property": ["Our DFT code, r²SCAN single point (4 atoms, 256 k-points): 3 s on 4 vCPUs (AMD EPYC).", "Our DFT code, HSE06 single point with band energies (4 atoms, 256 k-points, bands at 2 k-points): 15 s on 16 vCPUs (AMD EPYC).", "Our DFT code, r²SCAN single point with band energies (4 atoms, 400 k-points, bands at 4 k-points): 5 s on 4 vCPUs (AMD EPYC).", "Our DFT code, r²SCAN DFPT Γ-point phonons, permittivity and Born charges with their ground state (4 atoms, 256 k-points, 256-point k-mesh for the density and further k-points of its own for the field's response): 12 s on 4 vCPUs (AMD EPYC).", "pydefect, finite-size charge corrections, 14 runs: 2 to 6 s each on 4 vCPUs, summing to 44 s.", "Its runs, timed or not, include those on the perfect crystal, and the semilocal search for the defect's structures."]}}